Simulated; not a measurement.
{"formula": "Sr4IrAu", "space_group": "P4/mmm", "property": "plasma frequency and Fermi velocity", "method": {"name": "r²SCAN", "program": "The DFT code and BoltzTraP2 26.3.1", "known_error": "In our tests on 28 metals, its plasma frequencies missed the measured ones by 13% in the median and were mostly too high, most of all in the magnets Fe and FeSn, at 1.7 and 2.6 times the measured."}, "notes": ["BoltzTraP2 interpolated the bands from 11843 irreducible k-points. The sums over the Fermi surface are at 300 K, without spin–orbit coupling. The plasma frequency is Drude's, unscreened. All electrons are taken to have one mean free path λ, which isn't calculated. Correlations that make electrons heavier are left out."], "structure": {"cell": {"a": 5.219, "c": 7.455}, "sites": [["Sr", "4i", 0, 0.5, 0.2359], ["Ir", "1a", 0, 0, 0], ["Au", "1d", 0.5, 0.5, 0.5]], "relaxed_in": "r²SCAN", "starting_structure": "a calculated one from the Alexandria database"}, "values": {"plasma_frequency_eV": 1.54, "rms_fermi_velocity_1e5_m_per_s": 4.7, "resistivity_times_mean_free_path_1e-16_ohm_m2": 99.7, "lowest_plasma_frequency_eV": 1.47, "highest_plasma_frequency_eV": 1.57, "resistivity_times_mean_free_path_along_best_axis_1e-16_ohm_m2": 96.4, "resistivity_times_mean_free_path_along_worst_axis_1e-16_ohm_m2": 107}, "ground_state": {"method": "r²SCAN", "program": "dft", "energy_above_hull_meV_per_atom": 40, "magnetic_order": "none"}, "notes_on_the_results": {"notes": ["The plasma frequency is 1.57 eV in the ab plane and 1.47 along c, with a root mean square of 1.54. On their own k-mesh, these sums have 0.14 states per eV and atom at the Fermi level.", "The resistivity times λ is 96.4 × 10⁻¹⁶ Ω m² in the ab plane and 107 along c, with a harmonic mean of 99.7.", "The remaining notes are on the crystal's structure and ground state.", "Spin–orbit coupling takes the ground state's density of states at the Fermi level from 0.14 to 0.04 per eV per atom."]}, "run_times": {"this_property": ["r²SCAN single point with band energies, 2 runs (6 atoms, 216 k-points): 16 s (bands at 50 k-points) and 20 s (bands at 105 k-points) on 4 vCPUs (AMD EPYC).", "r²SCAN single point with band energies, 17 runs (6 atoms, 216 k-points): from 9 s (bands at 252 k-points) to 28 s (bands at 2,197 k-points) on 16 vCPUs (AMD EPYC), summing to 5.2 min.", "BoltzTraP2, band interpolation and Boltzmann transport, 5 runs (6 atoms, 4 bands): from 3 s (50 irreducible k-points) to 23 s (1,638 irreducible k-points) on 4 vCPUs (AMD EPYC), summing to 39 s.", "BoltzTraP2, band interpolation and Boltzmann transport, 2 runs (6 atoms, 4 bands): 99 s (4,394 irreducible k-points) and 12 min (11,843 irreducible k-points) on 32 vCPUs.", "Together these used 8.9 vCPU-hours."]}}